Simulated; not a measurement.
{"formula": "CsCdAuS2", "space_group": "Cmme", "property": "orbital make-up of the electronic states", "method": {"name": "r²SCAN+rVV10, with Löwdin's projections of the states", "program": "our DFT code", "known_error": "In our tests on 61 crystals, our DFT code and VASP agreed within 0.05 eV on a centre and 1 point on a share nine times in ten, but another choice of orbitals often changes a share by 10 to 60% of itself, and typically moves a centre by 0.1 eV, or by 0.3 for an early metal's d and 0.7 for a metal's p."}, "notes": ["Our DFT code projects the states on free atoms' orbitals, made orthogonal by Löwdin's method, and our own script averages over energy, so counts and shares are approximate.", "A shell's centre is the mean energy of the middle 80% of its filled states, over all its element's atoms, and its marks are the means around their 10% and 90% points. Its count includes its share of the bonds, so a formally empty shell has one too.", "In our tests against measurement (in arXiv:1505.05245 and arXiv:2007.11150), r²SCAN put the d states of Zn and Cd 1.6 to 3.2 eV too high.", "Energies are from the valence-band top, and states are counted down to −12 eV, or −17 for Cs 5p, Cd 4d and S 3p. A shell may have gaps between its marks, so its centre is a mean and needn't be a level. Weight in a distant band can pull a mark far out, and the centre too.", "The shares of the highest filled and the lowest empty state are means over any states that are degenerate with them. Those within 0.3 eV can differ, since a flatter band nearby can outweigh that state.", "The empty d shell of Cs isn't projected on, so the other atoms' shares take in part of that weight.", "These states are calculated without spin–orbit coupling, which would split Au 5d and Cs 5p.", "The remaining notes are on the crystal's structure and ground state.", "The gap in r²SCAN+rVV10 is typically 20 to 30% too narrow, by our tests.", "With spin–orbit coupling a gap in r²SCAN+rVV10 is usually too narrow, so it needn't be nearer the real one than the gap without."], "caution": "Some of these results are doubtful; see the notes after them.", "structure": {"cell": {"a": 6.532, "b": 13.949, "c": 6.056}, "sites": [["Cs", "4g", 0, 0.25, 0.2713], ["Cd", "4a", 0.25, 0, 0], ["Au", "4d", 0, 0, 0.5], ["S", "8m", 0, 0.1103, 0.7869]], "relaxed_in": "r²SCAN+rVV10", "starting_structure": "a measured one from the Crystallography Open Database"}, "values": {"filled_shells": {"Cs 5p": {"electrons_per_atom": 6.0, "centre_eV": -8.27, "lower_mark_eV": -8.5, "upper_mark_eV": -7.8}, "Cd 4d": {"electrons_per_atom": 10.0, "centre_eV": -7.99, "lower_mark_eV": -8.3, "upper_mark_eV": -7.6}, "Au 5d": {"electrons_per_atom": 9.6, "centre_eV": -3.05, "lower_mark_eV": -4.7, "upper_mark_eV": -1.2}, "S 3p": {"electrons_per_atom": 5.1, "centre_eV": -2.34, "lower_mark_eV": -5.2, "upper_mark_eV": -0.6}}, "shares_within_0.3_eV_of_the_valence_band_top_percent": {"S 3p": 54, "Au 5d": 31, "Cd 4d": 2, "the rest": 12}, "shares_within_0.3_eV_of_the_conduction_band_bottom_percent": {"S 3p": 14, "Au 5d": 3, "the rest": 83}, "shares_of_the_highest_filled_state_percent": {"S 3p": 43, "Au 5d": 37, "Cd 4d": 2, "the rest": 19}, "shares_of_the_lowest_empty_state_percent": {"S 3p": 13, "Au 5d": 4, "the rest": 83}}, "ground_state": {"method": "r²SCAN+rVV10", "program": "our DFT code", "energy_above_hull_meV_per_atom": 0, "magnetic_order": "none"}, "notes_on_the_results": {"notes": ["The highest energy at which Cs 5p holds most of the states is −8.16 eV, with no empty range between that and the next filled states.", "The rest of the states lies in shells that aren't named, such as most elements' outer s, or in no orbital, as between the atoms. At the conduction-band bottom it is so large that the named shells are a poor description. Most metals' empty p shells aren't projected on, so their neighbours' counts and shares take in part of that weight."]}, "run_times": {"this_property": ["Our DFT code, r²SCAN+rVV10 single point with density of states (10 atoms, 100 k-points, 900-point k-mesh for the density of states): 21 s on 16 vCPUs (AMD EPYC)."]}}